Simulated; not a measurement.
{"material": "amorphous Zr₁O₁.₇₁N₀.₁₉ on 4H-SiC", "family": "amorphous insulators on GaN and silicon carbide", "design": {"channel": "4H-SiC", "host": "Zr", "guest": null, "share": 0.4, "nitrogen": 0.1}, "what": "one periodic stack of amorphous Zr₁O₁.₇₁N₀.₁₉ and 4H-SiC(0001), with two interfaces", "formula": "Zr33C120H24N8O66Si120", "method": "Quenched from the melt with the learned potential PET-MAD, and partly relaxed in r²SCAN with the channel's inner planes held. The barriers use this stack's line-up, HSE06 edges for the channel, and dielectric-dependent PBE0 edges for the vibrating glass. The channel is two mirrored halves, whose backs are capped with hydrogen and face each other across a gap.", "check_against_measurements": {"summary": "Barriers for holes were compared with 18 photoemission values from three groups, mostly of simple oxides on GaN. A change of insulator within one group's values was 0.63 eV off, against 1.03 eV for predicting no change, but among the metal oxides alone it was hardly better than predicting no change. Barriers for electrons failed the same check (1.6 eV off, no better than no change), and oxynitrides, the interface's own dipole and the other properties are unchecked.", "properties": {"barrier for holes": {"bar": "missed, with an error in a change of 0.63 eV, where 0.5 was allowed and predicting no change gives 1.03", "least_change_taken_as_resolved": "0.65 eV"}}, "failed": {"barrier for electrons": "an error in a change of 1.63 eV, against a bar of 0.50 and 1.60 for predicting no change"}}, "caveats": ["The hybrid's gaps of these glasses can miss those of real films by about 2 eV either way. Silica's is 9.9 eV against a measured 8.9 (Afanas'ev and Stesmans, 2000), and MgO's barriers on GaN are 2.3 eV for holes and 0.1 for electrons, against a measured 1.2 and 2.8 (Supardan and colleagues, 2019)."], "caution": "Some of these results are doubtful; see the notes after them.", "quench_ps": 13.8, "barriers_ev": {"electrons": 0.194, "holes": 1.405}, "r2scan_gap_at_one_k_point_ev": 2.671, "largest_force_left_ev_angstrom": 0.061, "structure_from_learned_potential": {"lattice_angstrom": [[9.228, 5.328, 0.0], [-9.228, 5.328, 0.0], [0.0, 0.0, 43.825]], "sites_fractional": [["Si", 0.9972, 0.5041, 0.6238], ["Si", 0.1681, 0.8349, 0.6245], ["Si", 0.9949, 0.9999, 0.6276], ["Si", 0.1628, 0.3367, 0.6262], ["Si", 0.3321, 0.6675, 0.6227], ["Si", 0.3329, 0.1673, 0.6254], ["Si", 0.4949, 0.4963, 0.6276], ["Si", 0.6655, 0.8339, 0.6252], ["Si", 0.5036, 0.0048, 0.6247], ["Si", 0.6687, 0.3372, 0.6259], ["Si", 0.8303, 0.6691, 0.6252], ["Si", 0.8339, 0.1707, 0.6256], ["C", 0.1655, 0.6679, 0.6099], ["C", 0.335, 0.0021, 0.6108], ["C", 0.1639, 0.1682, 0.6126], ["C", 0.3318, 0.4991, 0.6113], ["C", 0.5003, 0.8357, 0.6108], ["C", 0.5001, 0.3342, 0.6118], ["C", 0.6618, 0.6652, 0.6119], ["C", 0.8315, 0.0013, 0.6116], ["C", 0.6683, 0.1709, 0.611], ["C", 0.8315, 0.5036, 0.6107], ["C", 0.9991, 0.8354, 0.6116], ["C", 0.9989, 0.3369, 0.6108], ["Si", 0.1662, 0.6668, 0.5672], ["Si", 0.3338, 0.0006, 0.5678], ["Si", 0.1658, 0.1668, 0.5686], ["Si", 0.3331, 0.4991, 0.568], ["Si", 0.5006, 0.8341, 0.5676], ["Si", 0.5, 0.3336, 0.5684], ["Si", 0.6654, 0.666, 0.5682], ["Si", 0.8333, 0.0002, 0.5682], ["Si", 0.6669, 0.1676, 0.5679], ["Si", 0.8327, 0.5005, 0.5677], ["Si", 0.9997, 0.834, 0.5682], ["Si", 0.9999, 0.3338, 0.5678], ["C", 0.1667, 0.5, 0.5536], ["C", 0.3333, 0.8333, 0.5536], ["C", 0.1667, 1.0, 0.5536], ["C", 0.3333, 0.3333, 0.5536], ["C", 0.5, 0.6667, 0.5536], ["C", 0.5, 0.1667, 0.5536], ["C", 0.6667, 0.5, 0.5536], ["C", 0.8333, 0.8333, 0.5536], ["C", 0.6667, 1.0, 0.5536], ["C", 0.8333, 0.3333, 0.5536], ["C", 0.0, 0.6667, 0.5536], ["C", 0.0, 0.1667, 0.5536], ["Si", 0.1667, 0.5, 0.5104], ["Si", 0.3333, 0.8333, 0.5104], ["Si", 0.1667, 1.0, 0.5104], ["Si", 0.3333, 0.3333, 0.5104], ["Si", 0.5, 0.6667, 0.5104], ["Si", 0.5, 0.1667, 0.5104], ["Si", 0.6667, 0.5, 0.5104], ["Si", 0.8333, 0.8333, 0.5104], ["Si", 0.6667, 1.0, 0.5104], ["Si", 0.8333, 0.3333, 0.5104], ["Si", 0.0, 0.6667, 0.5104], ["Si", 0.0, 0.1667, 0.5104], ["C", 0.1667, 0.6667, 0.496], ["C", 0.3333, 0.0, 0.496], ["C", 0.1667, 0.1667, 0.496], ["C", 0.3333, 0.5, 0.496], ["C", 0.5, 0.8333, 0.496], ["C", 0.5, 0.3333, 0.496], ["C", 0.6667, 0.6667, 0.496], ["C", 0.8333, 0.0, 0.496], ["C", 0.6667, 0.1667, 0.496], ["C", 0.8333, 0.5, 0.496], ["C", 0.0, 0.8333, 0.496], ["C", 0.0, 0.3333, 0.496], ["Si", 0.1667, 0.6667, 0.4529], ["Si", 0.3333, 0.0, 0.4529], ["Si", 0.1667, 0.1667, 0.4529], ["Si", 0.3333, 0.5, 0.4529], ["Si", 0.5, 0.8333, 0.4529], ["Si", 0.5, 0.3333, 0.4529], ["Si", 0.6667, 0.6667, 0.4529], ["Si", 0.8333, 0.0, 0.4529], ["Si", 0.6667, 0.1667, 0.4529], ["Si", 0.8333, 0.5, 0.4529], ["Si", 0.0, 0.8333, 0.4529], ["Si", 0.0, 0.3333, 0.4529], ["C", 1.0, 0.5, 0.4387], ["C", 0.1667, 0.8333, 0.4387], ["C", 0.0, 0.0, 0.4387], ["C", 0.1667, 0.3333, 0.4387], ["C", 0.3333, 0.6667, 0.4387], ["C", 0.3333, 0.1667, 0.4387], ["C", 0.5, 0.5, 0.4387], ["C", 0.6667, 0.8333, 0.4387], ["C", 0.5, 1.0, 0.4387], ["C", 0.6667, 0.3333, 0.4387], ["C", 0.8333, 0.6667, 0.4387], ["C", 0.8333, 0.1667, 0.4387], ["Si", 1.0, 0.5, 0.3955], ["Si", 0.1667, 0.8333, 0.3955], ["Si", 0.0, 0.0, 0.3955], ["Si", 0.1667, 0.3333, 0.3955], ["Si", 0.3333, 0.6667, 0.3955], ["Si", 0.3333, 0.1667, 0.3955], ["Si", 0.5, 0.5, 0.3955], ["Si", 0.6667, 0.8333, 0.3955], ["Si", 0.5, 1.0, 0.3955], ["Si", 0.6667, 0.3333, 0.3955], ["Si", 0.8333, 0.6667, 0.3955], ["Si", 0.8333, 0.1667, 0.3955], ["C", 0.1667, 0.6667, 0.3811], ["C", 0.3333, 0.0, 0.3811], ["C", 0.1667, 0.1667, 0.3811], ["C", 0.3333, 0.5, 0.3811], ["C", 0.5, 0.8333, 0.3811], ["C", 0.5, 0.3333, 0.3811], ["C", 0.6667, 0.6667, 0.3811], ["C", 0.8333, 0.0, 0.3811], ["C", 0.6667, 0.1667, 0.3811], ["C", 0.8333, 0.5, 0.3811], ["C", 0.0, 0.8333, 0.3811], ["C", 0.0, 0.3333, 0.3811], ["H", 0.1667, 0.6667, 0.3567], ["H", 0.3333, 0.0, 0.3567], ["H", 0.1667, 0.1667, 0.3567], ["H", 0.3333, 0.5, 0.3567], ["H", 0.5, 0.8333, 0.3567], ["H", 0.5, 0.3333, 0.3567], ["H", 0.6667, 0.6667, 0.3567], ["H", 0.8333, 0.0, 0.3567], ["H", 0.6667, 0.1667, 0.3567], ["H", 0.8333, 0.5, 0.3567], ["H", 0.0, 0.8333, 0.3567], ["H", 0.0, 0.3333, 0.3567], ["Si", 0.0011, 0.4995, 0.0005], ["Si", 0.1696, 0.8371, 0.9983], ["Si", 0.0006, 0.0022, 0.9994], ["Si", 0.172, 0.34, 0.9987], ["Si", 0.3354, 0.6725, 0.0007], ["Si", 0.3333, 0.1684, 0.9978], ["Si", 0.5055, 0.5031, 0.9987], ["Si", 0.6648, 0.8371, 0.0004], ["Si", 0.5012, 0.0056, 0.0023], ["Si", 0.6711, 0.3356, 0.9986], ["Si", 0.8359, 0.6691, 0.9987], ["Si", 0.8324, 0.1651, 0.002], ["C", 0.1667, 0.6689, 0.0136], ["C", 0.332, 0.003, 0.0143], ["C", 0.1677, 0.1708, 0.0129], ["C", 0.3378, 0.5044, 0.0133], ["C", 0.4998, 0.8363, 0.0152], ["C", 0.5023, 0.3344, 0.0126], ["C", 0.6687, 0.6698, 0.0133], ["C", 0.8344, 0.9999, 0.0147], ["C", 0.6693, 0.1711, 0.0152], ["C", 0.8354, 0.5022, 0.0137], ["C", 0.0025, 0.836, 0.0131], ["C", 0.0028, 0.3338, 0.0141], ["Si", 0.1664, 0.6675, 0.0572], ["Si", 0.3324, 0.0006, 0.0573], ["Si", 0.1668, 0.1675, 0.0568], ["Si", 0.3343, 0.5006, 0.0571], ["Si", 0.4999, 0.8334, 0.0579], ["Si", 0.5005, 0.3333, 0.0566], ["Si", 0.6669, 0.667, 0.057], ["Si", 0.8336, 0.9997, 0.0577], ["Si", 0.6671, 0.1679, 0.0579], ["Si", 0.8334, 0.5004, 0.0572], ["Si", 0.0006, 0.8337, 0.0568], ["Si", 0.0009, 0.3334, 0.0575], ["C", 0.1667, 0.5, 0.0717], ["C", 0.3333, 0.8333, 0.0717], ["C", 0.1667, 1.0, 0.0717], ["C", 0.3333, 0.3333, 0.0717], ["C", 0.5, 0.6667, 0.0717], ["C", 0.5, 0.1667, 0.0717], ["C", 0.6667, 0.5, 0.0717], ["C", 0.8333, 0.8333, 0.0717], ["C", 0.6667, 1.0, 0.0717], ["C", 0.8333, 0.3333, 0.0717], ["C", 0.0, 0.6667, 0.0717], ["C", 0.0, 0.1667, 0.0717], ["Si", 0.1667, 0.5, 0.1149], ["Si", 0.3333, 0.8333, 0.1149], ["Si", 0.1667, 1.0, 0.1149], ["Si", 0.3333, 0.3333, 0.1149], ["Si", 0.5, 0.6667, 0.1149], ["Si", 0.5, 0.1667, 0.1149], ["Si", 0.6667, 0.5, 0.1149], ["Si", 0.8333, 0.8333, 0.1149], ["Si", 0.6667, 1.0, 0.1149], ["Si", 0.8333, 0.3333, 0.1149], ["Si", 0.0, 0.6667, 0.1149], ["Si", 0.0, 0.1667, 0.1149], ["C", 0.1667, 0.6667, 0.1293], ["C", 0.3333, 0.0, 0.1293], ["C", 0.1667, 0.1667, 0.1293], ["C", 0.3333, 0.5, 0.1293], ["C", 0.5, 0.8333, 0.1293], ["C", 0.5, 0.3333, 0.1293], ["C", 0.6667, 0.6667, 0.1293], ["C", 0.8333, 0.0, 0.1293], ["C", 0.6667, 0.1667, 0.1293], ["C", 0.8333, 0.5, 0.1293], ["C", 0.0, 0.8333, 0.1293], ["C", 0.0, 0.3333, 0.1293], ["Si", 0.1667, 0.6667, 0.1724], ["Si", 0.3333, 0.0, 0.1724], ["Si", 0.1667, 0.1667, 0.1724], ["Si", 0.3333, 0.5, 0.1724], ["Si", 0.5, 0.8333, 0.1724], ["Si", 0.5, 0.3333, 0.1724], ["Si", 0.6667, 0.6667, 0.1724], ["Si", 0.8333, 0.0, 0.1724], ["Si", 0.6667, 0.1667, 0.1724], ["Si", 0.8333, 0.5, 0.1724], ["Si", 0.0, 0.8333, 0.1724], ["Si", 0.0, 0.3333, 0.1724], ["C", 1.0, 0.5, 0.1866], ["C", 0.1667, 0.8333, 0.1866], ["C", 0.0, 0.0, 0.1866], ["C", 0.1667, 0.3333, 0.1866], ["C", 0.3333, 0.6667, 0.1866], ["C", 0.3333, 0.1667, 0.1866], ["C", 0.5, 0.5, 0.1866], ["C", 0.6667, 0.8333, 0.1866], ["C", 0.5, 1.0, 0.1866], ["C", 0.6667, 0.3333, 0.1866], ["C", 0.8333, 0.6667, 0.1866], ["C", 0.8333, 0.1667, 0.1866], ["Si", 1.0, 0.5, 0.2298], ["Si", 0.1667, 0.8333, 0.2298], ["Si", 0.0, 0.0, 0.2298], ["Si", 0.1667, 0.3333, 0.2298], ["Si", 0.3333, 0.6667, 0.2298], ["Si", 0.3333, 0.1667, 0.2298], ["Si", 0.5, 0.5, 0.2298], ["Si", 0.6667, 0.8333, 0.2298], ["Si", 0.5, 1.0, 0.2298], ["Si", 0.6667, 0.3333, 0.2298], ["Si", 0.8333, 0.6667, 0.2298], ["Si", 0.8333, 0.1667, 0.2298], ["C", 0.1667, 0.6667, 0.2442], ["C", 0.3333, 0.0, 0.2442], ["C", 0.1667, 0.1667, 0.2442], ["C", 0.3333, 0.5, 0.2442], ["C", 0.5, 0.8333, 0.2442], ["C", 0.5, 0.3333, 0.2442], ["C", 0.6667, 0.6667, 0.2442], ["C", 0.8333, 0.0, 0.2442], ["C", 0.6667, 0.1667, 0.2442], ["C", 0.8333, 0.5, 0.2442], ["C", 0.0, 0.8333, 0.2442], ["C", 0.0, 0.3333, 0.2442], ["H", 0.1667, 0.6667, 0.2686], ["H", 0.3333, 0.0, 0.2686], ["H", 0.1667, 0.1667, 0.2686], ["H", 0.3333, 0.5, 0.2686], ["H", 0.5, 0.8333, 0.2686], ["H", 0.5, 0.3333, 0.2686], ["H", 0.6667, 0.6667, 0.2686], ["H", 0.8333, 0.0, 0.2686], ["H", 0.6667, 0.1667, 0.2686], ["H", 0.8333, 0.5, 0.2686], ["H", 0.0, 0.8333, 0.2686], ["H", 0.0, 0.3333, 0.2686], ["O", 0.2202, 0.4053, 0.8995], ["O", 0.3221, 0.6723, 0.7162], ["O", 0.6586, 0.8532, 0.9633], ["N", 0.1592, 0.8217, 0.7857], ["O", 0.6241, 0.9903, 0.9083], ["O", 0.7488, 0.6265, 0.8233], ["O", 0.3305, 0.6819, 0.9628], ["Zr", 0.2343, 0.691, 0.8035], ["Zr", 0.8359, 0.8129, 0.8691], ["O", 0.684, 0.3446, 0.6634], ["Zr", 0.9619, 0.1398, 0.8124], ["O", 0.4114, 0.4421, 0.8404], ["Zr", 0.9817, 0.1625, 0.696], ["O", 0.9953, 0.0002, 0.9611], ["O", 0.1537, 0.2021, 0.8383], ["N", 0.4387, 0.8243, 0.7803], ["O", 0.8035, 0.3706, 0.7192], ["N", 0.5079, 0.4768, 0.8981], ["O", 0.8751, 0.7596, 0.774], ["O", 0.4326, 0.4644, 0.7385], ["O", 0.8757, 0.0186, 0.852], ["Zr", 0.6952, 0.9814, 0.7505], ["O", 0.7643, 0.9693, 0.794], ["Zr", 0.9661, 0.4219, 0.7541], ["N", 0.317, 0.1674, 0.9584], ["O", 0.7221, 0.283, 0.8947], ["O", 0.1857, 0.1816, 0.7089], ["Zr", 0.8197, 0.9847, 0.9328], ["Zr", 0.7868, 0.8002, 0.6996], ["O", 0.2375, 0.9805, 0.7323], ["Zr", 0.868, 0.5616, 0.6978], ["N", 0.5403, 0.3802, 0.7965], ["O", 0.7861, 0.1255, 0.7167], ["O", 0.8251, 0.1561, 0.9643], ["O", 0.5044, 0.2409, 0.7157], ["O", 0.9974, 0.5205, 0.6617], ["O", 0.4612, 0.2206, 0.8548], ["Zr", 0.4432, 0.8757, 0.9316], ["O", 0.6586, 0.8277, 0.6634], ["Zr", 0.0505, 0.9288, 0.7564], ["Zr", 0.5474, 0.1042, 0.8769], ["N", 0.9833, 0.9949, 0.6673], ["O", 0.8415, 0.1794, 0.6628], ["O", 0.9833, 0.3014, 0.8504], ["O", 0.9995, 0.4784, 0.9067], ["O", 0.5774, 0.0179, 0.8399], ["O", 0.043, 0.5922, 0.8316], ["O", 0.8159, 0.4677, 0.7767], ["Zr", 0.399, 0.3336, 0.7014], ["O", 0.4784, 0.4769, 0.6649], ["O", 0.9134, 0.2635, 0.7843], ["Zr", 0.385, 0.9752, 0.762], ["O", 0.8205, 0.6689, 0.6628], ["O", 0.2377, 0.1732, 0.9012], ["O", 0.0921, 0.0951, 0.7844], ["Zr", 0.4884, 0.8254, 0.6903], ["O", 0.6921, 0.3391, 0.9609], ["Zr", 0.6492, 0.2708, 0.797], ["Zr", 0.8323, 0.3107, 0.9343], ["O", 0.1907, 0.5381, 0.7723], ["O", 0.3648, 0.983, 0.9058], ["O", 0.5651, 0.6698, 0.7866], ["O", 0.3296, 0.1593, 0.6629], ["Zr", 0.4052, 0.5756, 0.8721], ["O", 0.9231, 0.1888, 0.9124], ["O", 0.4039, 0.1054, 0.7965], ["Zr", 0.1802, 0.003, 0.9315], ["O", 0.0478, 0.5956, 0.7202], ["O", 0.1778, 0.8472, 0.9604], ["O", 0.5219, 0.0095, 0.6624], ["N", 0.7984, 0.5968, 0.8835], ["O", 0.502, 0.9775, 0.7199], ["Zr", 0.1534, 0.5274, 0.6908], ["O", 0.7352, 0.3559, 0.8385], ["O", 0.7229, 0.596, 0.7219], ["O", 0.8318, 0.6624, 0.9616], ["Zr", 0.9646, 0.719, 0.8133], ["O", 0.1787, 0.8405, 0.6616], ["Zr", 0.9186, 0.4347, 0.8633], ["Zr", 0.3495, 0.3455, 0.9298], ["O", 0.7241, 0.784, 0.9119], ["O", 0.0152, 0.8617, 0.8446], ["Zr", 0.6699, 0.5661, 0.7719], ["O", 0.981, 0.9715, 0.9029], ["Zr", 0.6185, 0.4644, 0.8538], ["Zr", 0.1792, 0.5253, 0.9317], ["O", 0.3382, 0.6831, 0.9049], ["O", 0.5008, 0.0107, 0.9656], ["Zr", 0.5773, 0.8412, 0.8204], ["O", 0.6144, 0.7358, 0.8562], ["O", 0.0037, 0.4809, 0.9627], ["O", 0.8976, 0.98, 0.73], ["O", 0.6193, 0.1193, 0.7659], ["Zr", 0.1608, 0.9833, 0.6887], ["Zr", 0.4143, 0.6325, 0.7533], ["Zr", 0.0592, 0.1775, 0.8804], ["O", 0.3288, 0.668, 0.6602], ["Zr", 0.6457, 0.1889, 0.6974], ["O", 0.3652, 0.6937, 0.8379], ["Zr", 0.3433, 0.2349, 0.8194], ["Zr", 0.6987, 0.5947, 0.9244], ["N", 0.6059, 0.7894, 0.7244], ["O", 0.1928, 0.3675, 0.9601], ["O", 0.9814, 0.806, 0.7111], ["O", 0.1499, 0.3492, 0.664], ["O", 0.0666, 0.3585, 0.7202], ["O", 0.511, 0.4986, 0.9607]]}, "structure_after_r2scan": {"lattice_angstrom": [[9.228, 5.328, 0.0], [-9.228, 5.328, 0.0], [0.0, 0.0, 43.825]], "sites_fractional": [["Si", 0.9978, 0.5018, 0.6235], ["Si", 0.1684, 0.8333, 0.6245], ["Si", 0.9958, 0.9971, 0.6277], ["Si", 0.1635, 0.3346, 0.626], ["Si", 0.3319, 0.6656, 0.6227], ["Si", 0.3333, 0.165, 0.6255], ["Si", 0.4953, 0.4945, 0.6274], ["Si", 0.6656, 0.8315, 0.6251], ["Si", 0.5036, 0.0021, 0.625], ["Si", 0.6693, 0.3348, 0.6261], ["Si", 0.8311, 0.6669, 0.625], ["Si", 0.8343, 0.1681, 0.6258], ["C", 0.1658, 0.6665, 0.6099], ["C", 0.3354, 0.0003, 0.6109], ["C", 0.1647, 0.1663, 0.6126], ["C", 0.3322, 0.4979, 0.6112], ["C", 0.5004, 0.8336, 0.6108], ["C", 0.5004, 0.3322, 0.612], ["C", 0.6626, 0.6637, 0.6118], ["C", 0.8319, 0.9993, 0.6117], ["C", 0.6684, 0.1686, 0.6112], ["C", 0.8318, 0.5013, 0.6107], ["C", 0.9996, 0.8334, 0.6115], ["C", 0.9989, 0.3345, 0.6108], ["Si", 0.1662, 0.6666, 0.5673], ["Si", 0.334, 0.0003, 0.5679], ["Si", 0.1659, 0.1664, 0.5687], ["Si", 0.3332, 0.4989, 0.568], ["Si", 0.5004, 0.8337, 0.5677], ["Si", 0.5002, 0.3332, 0.5684], ["Si", 0.6654, 0.6657, 0.5683], ["Si", 0.8333, 0.9998, 0.5683], ["Si", 0.667, 0.1672, 0.5681], ["Si", 0.8327, 0.5, 0.5677], ["Si", 0.9998, 0.8337, 0.5682], ["Si", 0.9997, 0.3333, 0.5678], ["C", 0.1667, 0.5, 0.5536], ["C", 0.3333, 0.8333, 0.5536], ["C", 0.1667, 1.0, 0.5536], ["C", 0.3333, 0.3333, 0.5536], ["C", 0.5, 0.6667, 0.5536], ["C", 0.5, 0.1667, 0.5536], ["C", 0.6667, 0.5, 0.5536], ["C", 0.8333, 0.8333, 0.5536], ["C", 0.6667, 1.0, 0.5536], ["C", 0.8333, 0.3333, 0.5536], ["C", 0.0, 0.6667, 0.5536], ["C", 0.0, 0.1667, 0.5536], ["Si", 0.1667, 0.5, 0.5104], ["Si", 0.3333, 0.8333, 0.5104], ["Si", 0.1667, 1.0, 0.5104], ["Si", 0.3333, 0.3333, 0.5104], ["Si", 0.5, 0.6667, 0.5104], ["Si", 0.5, 0.1667, 0.5104], ["Si", 0.6667, 0.5, 0.5104], ["Si", 0.8333, 0.8333, 0.5104], ["Si", 0.6667, 1.0, 0.5104], ["Si", 0.8333, 0.3333, 0.5104], ["Si", 0.0, 0.6667, 0.5104], ["Si", 0.0, 0.1667, 0.5104], ["C", 0.1667, 0.6667, 0.496], ["C", 0.3333, 0.0, 0.496], ["C", 0.1667, 0.1667, 0.496], ["C", 0.3333, 0.5, 0.496], ["C", 0.5, 0.8333, 0.496], ["C", 0.5, 0.3333, 0.496], ["C", 0.6667, 0.6667, 0.496], ["C", 0.8333, 0.0, 0.496], ["C", 0.6667, 0.1667, 0.496], ["C", 0.8333, 0.5, 0.496], ["C", 0.0, 0.8333, 0.496], ["C", 0.0, 0.3333, 0.496], ["Si", 0.1667, 0.6667, 0.4529], ["Si", 0.3333, 0.0, 0.4529], ["Si", 0.1667, 0.1667, 0.4529], ["Si", 0.3333, 0.5, 0.4529], ["Si", 0.5, 0.8333, 0.4529], ["Si", 0.5, 0.3333, 0.4529], ["Si", 0.6667, 0.6667, 0.4529], ["Si", 0.8333, 0.0, 0.4529], ["Si", 0.6667, 0.1667, 0.4529], ["Si", 0.8333, 0.5, 0.4529], ["Si", 0.0, 0.8333, 0.4529], ["Si", 0.0, 0.3333, 0.4529], ["C", 1.0, 0.5, 0.4387], ["C", 0.1667, 0.8333, 0.4387], ["C", 0.0, 0.0, 0.4387], ["C", 0.1667, 0.3333, 0.4387], ["C", 0.3333, 0.6667, 0.4387], ["C", 0.3333, 0.1667, 0.4387], ["C", 0.5, 0.5, 0.4387], ["C", 0.6667, 0.8333, 0.4387], ["C", 0.5, 1.0, 0.4387], ["C", 0.6667, 0.3333, 0.4387], ["C", 0.8333, 0.6667, 0.4387], ["C", 0.8333, 0.1667, 0.4387], ["Si", 1.0, 0.5, 0.3955], ["Si", 0.1667, 0.8333, 0.3955], ["Si", 0.0, 0.0, 0.3955], ["Si", 0.1667, 0.3333, 0.3955], ["Si", 0.3333, 0.6667, 0.3955], ["Si", 0.3333, 0.1667, 0.3955], ["Si", 0.5, 0.5, 0.3955], ["Si", 0.6667, 0.8333, 0.3955], ["Si", 0.5, 1.0, 0.3955], ["Si", 0.6667, 0.3333, 0.3955], ["Si", 0.8333, 0.6667, 0.3955], ["Si", 0.8333, 0.1667, 0.3955], ["C", 0.1667, 0.6667, 0.3811], ["C", 0.3333, 0.0, 0.3811], ["C", 0.1667, 0.1667, 0.3811], ["C", 0.3333, 0.5, 0.3811], ["C", 0.5, 0.8333, 0.3811], ["C", 0.5, 0.3333, 0.3811], ["C", 0.6667, 0.6667, 0.3811], ["C", 0.8333, 0.0, 0.3811], ["C", 0.6667, 0.1667, 0.3811], ["C", 0.8333, 0.5, 0.3811], ["C", 0.0, 0.8333, 0.3811], ["C", 0.0, 0.3333, 0.3811], ["H", 0.1667, 0.6667, 0.3567], ["H", 0.3333, 0.0, 0.3567], ["H", 0.1667, 0.1667, 0.3567], ["H", 0.3333, 0.5, 0.3567], ["H", 0.5, 0.8333, 0.3567], ["H", 0.5, 0.3333, 0.3567], ["H", 0.6667, 0.6667, 0.3567], ["H", 0.8333, 0.0, 0.3567], ["H", 0.6667, 0.1667, 0.3567], ["H", 0.8333, 0.5, 0.3567], ["H", 0.0, 0.8333, 0.3567], ["H", 0.0, 0.3333, 0.3567], ["Si", 0.0003, 0.4969, 0.0001], ["Si", 0.1666, 0.8335, 0.9992], ["Si", 0.9996, 0.9992, 0.9998], ["Si", 0.171, 0.3365, 0.9992], ["Si", 0.3332, 0.668, 0.0014], ["Si", 0.3323, 0.164, 0.998], ["Si", 0.5034, 0.4997, 0.9995], ["Si", 0.6627, 0.8344, 0.0001], ["Si", 0.4985, 0.0015, 0.0019], ["Si", 0.6712, 0.3337, 0.9986], ["Si", 0.8355, 0.6677, 0.0001], ["Si", 0.8319, 0.1626, 0.0015], ["C", 0.165, 0.6656, 0.014], ["C", 0.3312, 0.9998, 0.0146], ["C", 0.1672, 0.1681, 0.0131], ["C", 0.3363, 0.5012, 0.014], ["C", 0.4983, 0.8336, 0.0153], ["C", 0.5018, 0.3315, 0.0127], ["C", 0.667, 0.668, 0.0137], ["C", 0.8326, 0.9975, 0.0146], ["C", 0.6679, 0.1677, 0.0147], ["C", 0.8352, 0.4998, 0.014], ["C", 0.0014, 0.8342, 0.0142], ["C", 0.0015, 0.3312, 0.014], ["Si", 0.1659, 0.6666, 0.0573], ["Si", 0.3324, 0.0001, 0.0573], ["Si", 0.1668, 0.167, 0.0568], ["Si", 0.334, 0.5, 0.0573], ["Si", 0.4996, 0.8331, 0.0579], ["Si", 0.5004, 0.3325, 0.0566], ["Si", 0.6665, 0.6669, 0.0571], ["Si", 0.8332, 0.9992, 0.0576], ["Si", 0.6668, 0.1673, 0.0576], ["Si", 0.8336, 0.4997, 0.0571], ["Si", 0.0004, 0.8336, 0.0572], ["Si", 0.0005, 0.3328, 0.0573], ["C", 0.1667, 0.5, 0.0717], ["C", 0.3333, 0.8333, 0.0717], ["C", 0.1667, 1.0, 0.0717], ["C", 0.3333, 0.3333, 0.0717], ["C", 0.5, 0.6667, 0.0717], ["C", 0.5, 0.1667, 0.0717], ["C", 0.6667, 0.5, 0.0717], ["C", 0.8333, 0.8333, 0.0717], ["C", 0.6667, 1.0, 0.0717], ["C", 0.8333, 0.3333, 0.0717], ["C", 0.0, 0.6667, 0.0717], ["C", 0.0, 0.1667, 0.0717], ["Si", 0.1667, 0.5, 0.1149], ["Si", 0.3333, 0.8333, 0.1149], ["Si", 0.1667, 1.0, 0.1149], ["Si", 0.3333, 0.3333, 0.1149], ["Si", 0.5, 0.6667, 0.1149], ["Si", 0.5, 0.1667, 0.1149], ["Si", 0.6667, 0.5, 0.1149], ["Si", 0.8333, 0.8333, 0.1149], ["Si", 0.6667, 1.0, 0.1149], ["Si", 0.8333, 0.3333, 0.1149], ["Si", 0.0, 0.6667, 0.1149], ["Si", 0.0, 0.1667, 0.1149], ["C", 0.1667, 0.6667, 0.1293], ["C", 0.3333, 0.0, 0.1293], ["C", 0.1667, 0.1667, 0.1293], ["C", 0.3333, 0.5, 0.1293], ["C", 0.5, 0.8333, 0.1293], ["C", 0.5, 0.3333, 0.1293], ["C", 0.6667, 0.6667, 0.1293], ["C", 0.8333, 0.0, 0.1293], ["C", 0.6667, 0.1667, 0.1293], ["C", 0.8333, 0.5, 0.1293], ["C", 0.0, 0.8333, 0.1293], ["C", 0.0, 0.3333, 0.1293], ["Si", 0.1667, 0.6667, 0.1724], ["Si", 0.3333, 0.0, 0.1724], ["Si", 0.1667, 0.1667, 0.1724], ["Si", 0.3333, 0.5, 0.1724], ["Si", 0.5, 0.8333, 0.1724], ["Si", 0.5, 0.3333, 0.1724], ["Si", 0.6667, 0.6667, 0.1724], ["Si", 0.8333, 0.0, 0.1724], ["Si", 0.6667, 0.1667, 0.1724], ["Si", 0.8333, 0.5, 0.1724], ["Si", 0.0, 0.8333, 0.1724], ["Si", 0.0, 0.3333, 0.1724], ["C", 1.0, 0.5, 0.1866], ["C", 0.1667, 0.8333, 0.1866], ["C", 0.0, 0.0, 0.1866], ["C", 0.1667, 0.3333, 0.1866], ["C", 0.3333, 0.6667, 0.1866], ["C", 0.3333, 0.1667, 0.1866], ["C", 0.5, 0.5, 0.1866], ["C", 0.6667, 0.8333, 0.1866], ["C", 0.5, 1.0, 0.1866], ["C", 0.6667, 0.3333, 0.1866], ["C", 0.8333, 0.6667, 0.1866], ["C", 0.8333, 0.1667, 0.1866], ["Si", 1.0, 0.5, 0.2298], ["Si", 0.1667, 0.8333, 0.2298], ["Si", 0.0, 0.0, 0.2298], ["Si", 0.1667, 0.3333, 0.2298], ["Si", 0.3333, 0.6667, 0.2298], ["Si", 0.3333, 0.1667, 0.2298], ["Si", 0.5, 0.5, 0.2298], ["Si", 0.6667, 0.8333, 0.2298], ["Si", 0.5, 1.0, 0.2298], ["Si", 0.6667, 0.3333, 0.2298], ["Si", 0.8333, 0.6667, 0.2298], ["Si", 0.8333, 0.1667, 0.2298], ["C", 0.1667, 0.6667, 0.2442], ["C", 0.3333, 0.0, 0.2442], ["C", 0.1667, 0.1667, 0.2442], ["C", 0.3333, 0.5, 0.2442], ["C", 0.5, 0.8333, 0.2442], ["C", 0.5, 0.3333, 0.2442], ["C", 0.6667, 0.6667, 0.2442], ["C", 0.8333, 0.0, 0.2442], ["C", 0.6667, 0.1667, 0.2442], ["C", 0.8333, 0.5, 0.2442], ["C", 0.0, 0.8333, 0.2442], ["C", 0.0, 0.3333, 0.2442], ["H", 0.1667, 0.6667, 0.2686], ["H", 0.3333, 0.0, 0.2686], ["H", 0.1667, 0.1667, 0.2686], ["H", 0.3333, 0.5, 0.2686], ["H", 0.5, 0.8333, 0.2686], ["H", 0.5, 0.3333, 0.2686], ["H", 0.6667, 0.6667, 0.2686], ["H", 0.8333, 0.0, 0.2686], ["H", 0.6667, 0.1667, 0.2686], ["H", 0.8333, 0.5, 0.2686], ["H", 0.0, 0.8333, 0.2686], ["H", 0.0, 0.3333, 0.2686], ["O", 0.2256, 0.3959, 0.8997], ["O", 0.3236, 0.6618, 0.7161], ["O", 0.6519, 0.8487, 0.9627], ["N", 0.1477, 0.7991, 0.7851], ["O", 0.6392, 0.9865, 0.9093], ["O", 0.7484, 0.6147, 0.8319], ["O", 0.3293, 0.6727, 0.9636], ["Zr", 0.2335, 0.6776, 0.8036], ["Zr", 0.8378, 0.7877, 0.8688], ["O", 0.6865, 0.341, 0.6636], ["Zr", 0.9625, 0.1198, 0.8117], ["O", 0.4317, 0.4274, 0.8424], ["Zr", 0.9811, 0.1546, 0.6961], ["O", 0.9926, 0.9958, 0.9621], ["O", 0.1614, 0.1858, 0.8369], ["N", 0.4362, 0.8103, 0.7805], ["O", 0.8029, 0.3644, 0.7195], ["N", 0.5114, 0.4635, 0.9003], ["O", 0.8594, 0.7321, 0.775], ["O", 0.4435, 0.4601, 0.7385], ["O", 0.8877, 0.9978, 0.8518], ["Zr", 0.6996, 0.9734, 0.7505], ["O", 0.7593, 0.9532, 0.7944], ["Zr", 0.9686, 0.4099, 0.7538], ["N", 0.3178, 0.1579, 0.9586], ["O", 0.7225, 0.2697, 0.894], ["O", 0.1895, 0.1793, 0.7086], ["Zr", 0.8324, 0.9795, 0.9325], ["Zr", 0.7866, 0.7915, 0.6988], ["O", 0.2373, 0.9729, 0.7334], ["Zr", 0.8703, 0.5529, 0.6967], ["N", 0.5392, 0.361, 0.7931], ["O", 0.7882, 0.1217, 0.7174], ["O", 0.8271, 0.153, 0.9637], ["O", 0.5041, 0.2328, 0.7151], ["O", 0.9992, 0.5149, 0.6614], ["O", 0.4723, 0.2043, 0.8567], ["Zr", 0.4663, 0.8593, 0.934], ["O", 0.6583, 0.8231, 0.6633], ["Zr", 0.0433, 0.8973, 0.7575], ["Zr", 0.5479, 0.0792, 0.8784], ["N", 0.985, 0.9891, 0.6675], ["O", 0.8422, 0.1745, 0.6631], ["O", 0.9882, 0.2766, 0.8491], ["O", 0.0037, 0.4633, 0.9059], ["O", 0.5738, 0.9901, 0.8416], ["O", 0.0437, 0.5697, 0.8314], ["O", 0.8212, 0.4588, 0.7775], ["Zr", 0.4015, 0.3284, 0.7005], ["O", 0.4787, 0.4748, 0.6646], ["O", 0.9139, 0.2464, 0.783], ["Zr", 0.3862, 0.9664, 0.7625], ["O", 0.8225, 0.6642, 0.6624], ["O", 0.2477, 0.1649, 0.9008], ["O", 0.0747, 0.0631, 0.7834], ["Zr", 0.4886, 0.8186, 0.6904], ["O", 0.6953, 0.338, 0.9608], ["Zr", 0.6559, 0.2622, 0.7966], ["Zr", 0.8328, 0.3048, 0.934], ["O", 0.19, 0.5255, 0.7723], ["O", 0.371, 0.9626, 0.9076], ["O", 0.5628, 0.6498, 0.7865], ["O", 0.33, 0.1544, 0.663], ["Zr", 0.4117, 0.5619, 0.8722], ["O", 0.9322, 0.178, 0.9113], ["O", 0.4068, 0.0857, 0.7991], ["Zr", 0.1956, 0.9904, 0.9301], ["O", 0.0497, 0.5859, 0.7197], ["O", 0.1688, 0.8395, 0.9617], ["O", 0.5218, 0.0041, 0.6626], ["N", 0.8025, 0.5797, 0.8894], ["O", 0.5029, 0.9692, 0.7203], ["Zr", 0.1555, 0.5202, 0.6902], ["O", 0.7458, 0.3449, 0.8381], ["O", 0.7208, 0.5844, 0.7194], ["O", 0.8347, 0.665, 0.9634], ["Zr", 0.9479, 0.6823, 0.8129], ["O", 0.1776, 0.8391, 0.6617], ["Zr", 0.9269, 0.4092, 0.8624], ["Zr", 0.3485, 0.334, 0.9308], ["O", 0.7308, 0.7787, 0.9122], ["O", 0.0146, 0.8264, 0.8449], ["Zr", 0.6544, 0.5425, 0.7674], ["O", 0.9936, 0.9573, 0.9034], ["Zr", 0.6288, 0.4412, 0.8611], ["Zr", 0.1827, 0.5171, 0.9314], ["O", 0.3499, 0.6727, 0.9059], ["O", 0.4945, 0.0016, 0.9652], ["Zr", 0.5765, 0.8203, 0.8206], ["O", 0.6138, 0.7301, 0.8581], ["O", 0.0046, 0.4772, 0.9623], ["O", 0.8955, 0.9696, 0.7291], ["O", 0.6195, 0.1076, 0.7662], ["Zr", 0.1622, 0.9793, 0.6897], ["Zr", 0.414, 0.624, 0.7534], ["Zr", 0.066, 0.1577, 0.8796], ["O", 0.3278, 0.6657, 0.6602], ["Zr", 0.6477, 0.1822, 0.6973], ["O", 0.3607, 0.6651, 0.8373], ["Zr", 0.3569, 0.2246, 0.8217], ["Zr", 0.6991, 0.5908, 0.9277], ["N", 0.6064, 0.7801, 0.7245], ["O", 0.1926, 0.3613, 0.9606], ["O", 0.9808, 0.795, 0.7115], ["O", 0.1511, 0.3443, 0.6638], ["O", 0.0685, 0.3506, 0.7199], ["O", 0.5068, 0.4931, 0.9618]]}, "definitions": "The barrier for holes is the channel's valence edge less the insulator's, and that for electrons is the insulator's conduction edge less the channel's. By our own rule, the glass's valence edge passes over one filled level for every 20 anions, which in oxides usually puts it 0.2 to 0.7 eV under the highest, and with nitrogen can put it further. Its conduction edge passes over up to as many empty levels that are spread over fewer than ten atoms.", "notes_on_the_results": {"known_limit": "Against 12 measured cases on GaN and SiC, ten of this method's conduction edges were within about 0.8 eV, as often high as low. MgO's was about 3 eV too low, and that of an oxide of Al and Ti 1.5 eV too high. So a change in the barrier for electrons between insulators was no better than predicting none. "}, "run_times": ["r²SCAN and HSE06 on the channel's crystal (8 atoms): 8 s on 16 vCPUs (Intel Xeon).", "melt, quench and vibrations of the glass with PET-MAD, 6 runs (99 atoms): 1,173 to 2,043 s each on 4 vCPUs (AMD EPYC, Intel Xeon).", "r²SCAN relaxation of the glass in the DFT code, 6 runs (99 atoms): 108 to 392 s each on 16 vCPUs (AMD EPYC).", "levels of the glass in the DFT code, once with HSE06 and twice with dielectric-dependent PBE0, 6 runs (99 atoms): 217 to 528 s each on 16 vCPUs (AMD EPYC, Intel Xeon).", "melt and quench of the insulator on the channel with PET-MAD, 10 runs (275 atoms): 702 to 2,005 s each on 16 vCPUs (AMD EPYC, Intel Xeon).", "r²SCAN relaxation of the stack in the DFT code, 10 runs (371 atoms): 228 to 626 s each on 16 vCPUs (AMD EPYC, Intel Xeon)."]}